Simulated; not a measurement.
{"material": "amorphous Hf₀.₆Ga₀.₄O₁.₁N₀.₄₇ on 4H-SiC", "family": "amorphous insulators on GaN and silicon carbide", "design": {"channel": "4H-SiC", "host": "Hf", "guest": "Ga", "share": 0.4, "nitrogen": 0.3}, "what": "one cell of amorphous Hf₀.₆Ga₀.₄O₁.₁N₀.₄₇", "formula": "Ga17Hf26N21O46", "method": "Quenched from the melt with the learned potential PET-MAD, which also gave the vibrations, and relaxed with its cell in r²SCAN (our DFT code). The gap with vibrations is from one snapshot, so its difference from the gap at rest is noisy. A gap is at Γ. It passes over one filled level for every 20 anions, and up to as many empty ones that are spread over fewer than ten atoms. The optical permittivity is from r²SCAN in VASP.", "check_against_measurements": {"summary": "Barriers for holes were compared with 18 photoemission values from three groups, mostly of simple oxides on GaN. A change of insulator within one group's values was 0.63 eV off, against 1.03 eV for predicting no change, but among the metal oxides alone it was hardly better than predicting no change. Barriers for electrons failed the same check (1.6 eV off, no better than no change), and oxynitrides, the interface's own dipole and the other properties are unchecked.", "properties": {"barrier for holes": {"bar": "missed, with an error in a change of 0.63 eV, where 0.5 was allowed and predicting no change gives 1.03", "least_change_taken_as_resolved": "0.65 eV"}}, "failed": {"barrier for electrons": "an error in a change of 1.63 eV, against a bar of 0.50 and 1.60 for predicting no change"}}, "known_limit": "Against 12 measured cases on GaN and SiC, ten of this method's conduction edges were within about 0.8 eV, as often high as low. MgO's was about 3 eV too low, and that of an oxide of Al and Ti 1.5 eV too high. So a change in the barrier for electrons between insulators was no better than predicting none.", "caveats": ["By our own rule, a cell is partly crystallised if its cations' strongest Bragg peak is over half a perfect crystal's. Glassy ones have 0.15 to 0.4 of it, and some lie between.", "The hybrid's gaps of these glasses can miss those of real films by about 2 eV either way. Silica's is 9.9 eV against a measured 8.9 (Afanas'ev and Stesmans, 2000), and MgO's barriers on GaN are 2.3 eV for holes and 0.1 for electrons, against a measured 1.2 and 2.8 (Supardan and colleagues, 2019)."], "quench_ps": 13.8, "partly_crystallised": false, "density_g_cm3": 7.712, "optical_permittivity_zz": 4.529, "gap_ev": {"r2scan": 3.133, "hse06": 3.995, "dielectric_dependent_pbe0": 4.491, "dielectric_dependent_pbe0_with_vibrations": 4.234}, "cations": {"Ga": {"anions_around": 4.0, "median_bond_angstrom": 1.906}, "Hf": {"anions_around": 5.962, "median_bond_angstrom": 2.11}}, "largest_force_left_ev_angstrom": 0.041, "structure_from_learned_potential": {"lattice_angstrom": [[11.353, 0.0, 0.0], [0.0, 11.353, 0.0], [0.0, 0.0, 11.353]], "sites_fractional": [["O", 0.6912, 0.1363, 0.1708], ["O", 0.983, 0.6853, 0.9696], ["O", 0.7701, 0.7735, 0.0945], ["O", 0.0087, 0.5009, 0.6535], ["O", 0.5961, 0.0314, 0.3346], ["Ga", 0.4045, 0.3398, 0.503], ["O", 0.6879, 0.5582, 0.9748], ["N", 0.9359, 0.6083, 0.3632], ["O", 0.2462, 0.7616, 0.5751], ["Hf", 0.0496, 0.4868, 0.3198], ["N", 0.4136, 0.5232, 0.8614], ["Ga", 0.9227, 0.7617, 0.4105], ["N", 0.6671, 0.6055, 0.309], ["O", 0.3205, 0.8656, 0.024], ["Hf", 0.3342, 0.1835, 0.0697], ["O", 0.58, 0.8658, 0.544], ["Ga", 0.7982, 0.1478, 0.7161], ["Hf", 0.552, 0.1978, 0.2696], ["Ga", 0.4254, 0.8359, 0.3089], ["Hf", 0.8313, 0.4838, 0.6593], ["Hf", 0.4781, 0.4195, 0.0029], ["O", 0.3869, 0.9476, 0.421], ["O", 0.8657, 0.4237, 0.8336], ["Ga", 0.529, 0.8, 0.6898], ["O", 0.2513, 0.6048, 0.057], ["N", 0.1995, 0.7, 0.837], ["O", 0.7917, 0.1855, 0.4276], ["O", 0.1987, 0.026, 0.3231], ["O", 0.4222, 0.0808, 0.6446], ["O", 0.8803, 0.9746, 0.1545], ["O", 0.1399, 0.2843, 0.7177], ["Ga", 0.8011, 0.5161, 0.3456], ["O", 0.04, 0.3337, 0.4407], ["O", 0.7598, 0.4546, 0.4973], ["N", 0.3088, 0.3488, 0.0013], ["N", 0.2579, 0.2489, 0.5063], ["Hf", 0.5311, 0.2034, 0.7411], ["Hf", 0.5255, 0.0326, 0.5014], ["Hf", 0.671, 0.7605, 0.419], ["O", 0.647, 0.1305, 0.604], ["Hf", 0.0391, 0.9766, 0.2441], ["O", 0.7625, 0.2971, 0.0208], ["O", 0.5037, 0.2081, 0.4427], ["N", 0.3004, 0.4746, 0.6425], ["O", 0.8841, 0.9175, 0.8985], ["Hf", 0.2093, 0.8882, 0.4477], ["O", 0.0132, 0.319, 0.0333], ["Ga", 0.5431, 0.4915, 0.3093], ["Hf", 0.7051, 0.9523, 0.1964], ["O", 0.1698, 0.5305, 0.4471], ["N", 0.679, 0.8096, 0.7817], ["N", 0.5776, 0.3236, 0.8816], ["O", 0.1901, 0.0897, 0.0816], ["Hf", 0.1574, 0.4332, 0.0653], ["Ga", 0.9145, 0.8367, 0.042], ["N", 0.4049, 0.8409, 0.7934], ["Hf", 0.2525, 0.1438, 0.6599], ["Hf", 0.0398, 0.6225, 0.814], ["Ga", 0.9156, 0.2515, 0.3618], ["O", 0.7943, 0.3024, 0.6519], ["N", 0.6362, 0.9682, 0.0223], ["N", 0.0791, 0.8559, 0.0999], ["Hf", 0.632, 0.1615, 0.001], ["Hf", 0.2704, 0.397, 0.8134], ["O", 0.9377, 0.1797, 0.8208], ["Hf", 0.4725, 0.9104, 0.9522], ["O", 0.4443, 0.0928, 0.9632], ["N", 0.1122, 0.457, 0.881], ["N", 0.887, 0.3874, 0.2664], ["Hf", 0.6767, 0.2899, 0.5054], ["Ga", 0.7103, 0.6583, 0.847], ["O", 0.8583, 0.6475, 0.7682], ["O", 0.3065, 0.7401, 0.3571], ["Ga", 0.8796, 0.3283, 0.1195], ["O", 0.5163, 0.5203, 0.1444], ["O", 0.0224, 0.1535, 0.2908], ["O", 0.628, 0.3477, 0.3239], ["Hf", 0.6281, 0.676, 0.1303], ["Ga", 0.9915, 0.0237, 0.8144], ["Hf", 0.3477, 0.6819, 0.9284], ["Ga", 0.9984, 0.3264, 0.8632], ["Ga", 0.7197, 0.9482, 0.8779], ["Ga", 0.1778, 0.9496, 0.996], ["N", 0.5655, 0.8107, 0.2426], ["N", 0.4214, 0.4819, 0.4146], ["N", 0.0417, 0.867, 0.3828], ["Hf", 0.494, 0.505, 0.6971], ["Ga", 0.7208, 0.407, 0.9028], ["O", 0.0305, 0.7851, 0.7057], ["N", 0.8085, 0.7417, 0.536], ["Hf", 0.197, 0.2053, 0.3343], ["N", 0.151, 0.9905, 0.8343], ["N", 0.5291, 0.3446, 0.6241], ["O", 0.5116, 0.2634, 0.1025], ["O", 0.6678, 0.5341, 0.7384], ["Ga", 0.1115, 0.6949, 0.079], ["Hf", 0.2141, 0.8427, 0.7323], ["O", 0.353, 0.2388, 0.7813], ["O", 0.4827, 0.6574, 0.6058], ["O", 0.1698, 0.3513, 0.2287], ["Hf", 0.1406, 0.4008, 0.5748], ["O", 0.8806, 0.002, 0.6847], ["O", 0.0674, 0.5582, 0.1598], ["Hf", 0.3218, 0.6096, 0.4965], ["Hf", 0.8582, 0.8171, 0.6837], ["O", 0.7845, 0.8525, 0.3326], ["O", 0.5138, 0.7367, 0.0002], ["O", 0.1928, 0.9893, 0.595], ["O", 0.3615, 0.188, 0.2473], ["N", 0.6797, 0.106, 0.8291]]}, "structure_after_r2scan": {"lattice_angstrom": [[11.406, -0.043, -0.095], [-0.043, 11.18, -0.093], [-0.095, -0.093, 11.578]], "sites_fractional": [["O", 0.6895, 0.1383, 0.1694], ["O", 0.9842, 0.6809, 0.9685], ["O", 0.7696, 0.7728, 0.096], ["O", 0.0059, 0.4976, 0.6566], ["O", 0.5988, 0.0323, 0.3325], ["Ga", 0.4097, 0.3409, 0.4987], ["O", 0.6844, 0.5614, 0.9727], ["N", 0.9385, 0.6078, 0.3654], ["O", 0.2436, 0.7624, 0.5734], ["Hf", 0.0517, 0.4875, 0.3202], ["N", 0.4107, 0.521, 0.8619], ["Ga", 0.9244, 0.7642, 0.4117], ["N", 0.6701, 0.6078, 0.3099], ["O", 0.3179, 0.8636, 0.0187], ["Hf", 0.3346, 0.1849, 0.0742], ["O", 0.5793, 0.8634, 0.5421], ["Ga", 0.7957, 0.1469, 0.7198], ["Hf", 0.5529, 0.1995, 0.2687], ["Ga", 0.4261, 0.8365, 0.308], ["Hf", 0.8286, 0.4832, 0.6636], ["Hf", 0.4773, 0.4205, 0.0023], ["O", 0.3884, 0.9512, 0.4182], ["O", 0.8609, 0.4262, 0.8378], ["Ga", 0.5273, 0.8033, 0.6894], ["O", 0.2466, 0.6044, 0.0506], ["N", 0.2004, 0.6936, 0.828], ["O", 0.7953, 0.1861, 0.4303], ["O", 0.1997, 0.0254, 0.3233], ["O", 0.4273, 0.0817, 0.6354], ["O", 0.8809, 0.9749, 0.1564], ["O", 0.1478, 0.2816, 0.7061], ["Ga", 0.8019, 0.5149, 0.3489], ["O", 0.0467, 0.3302, 0.436], ["O", 0.7647, 0.4558, 0.5002], ["N", 0.3073, 0.3478, 0.9986], ["N", 0.2636, 0.2502, 0.4993], ["Hf", 0.5331, 0.2036, 0.7373], ["Hf", 0.53, 0.0331, 0.4974], ["Hf", 0.674, 0.7655, 0.4165], ["O", 0.6507, 0.1292, 0.6037], ["Hf", 0.0416, 0.9744, 0.2431], ["O", 0.76, 0.2991, 0.0229], ["O", 0.5096, 0.2089, 0.4398], ["N", 0.3011, 0.4749, 0.6426], ["O", 0.8822, 0.9185, 0.9028], ["Hf", 0.2126, 0.8882, 0.4479], ["O", 0.0072, 0.321, 0.0389], ["Ga", 0.5435, 0.4948, 0.3102], ["Hf", 0.7071, 0.9536, 0.1954], ["O", 0.1707, 0.5302, 0.4489], ["N", 0.6781, 0.8099, 0.7797], ["N", 0.5749, 0.3228, 0.8837], ["O", 0.1907, 0.0902, 0.0844], ["Hf", 0.157, 0.4309, 0.0658], ["Ga", 0.9126, 0.8372, 0.0425], ["N", 0.4041, 0.8441, 0.7922], ["Hf", 0.2595, 0.1474, 0.6473], ["Hf", 0.0385, 0.6193, 0.814], ["Ga", 0.918, 0.249, 0.3621], ["O", 0.7923, 0.3019, 0.6555], ["N", 0.6368, 0.9676, 0.0206], ["N", 0.0777, 0.8559, 0.0989], ["Hf", 0.628, 0.1622, 0.0017], ["Hf", 0.2676, 0.3927, 0.8132], ["O", 0.9363, 0.1809, 0.8241], ["Hf", 0.471, 0.9099, 0.9505], ["O", 0.4421, 0.0919, 0.9712], ["N", 0.1095, 0.4494, 0.8814], ["N", 0.8873, 0.3856, 0.2696], ["Hf", 0.6801, 0.2901, 0.5058], ["Ga", 0.7091, 0.6587, 0.8456], ["O", 0.8566, 0.6484, 0.7681], ["O", 0.3106, 0.7395, 0.3613], ["Ga", 0.8762, 0.3248, 0.1248], ["O", 0.518, 0.5202, 0.1453], ["O", 0.0227, 0.1531, 0.2863], ["O", 0.6306, 0.3503, 0.326], ["Hf", 0.626, 0.6761, 0.1287], ["Ga", 0.9901, 0.0236, 0.8191], ["Hf", 0.3428, 0.6807, 0.9272], ["Ga", 0.9888, 0.3287, 0.8741], ["Ga", 0.7188, 0.9481, 0.8793], ["Ga", 0.1758, 0.9486, 0.9965], ["N", 0.5642, 0.8119, 0.2408], ["N", 0.4233, 0.4841, 0.4134], ["N", 0.0457, 0.8664, 0.3804], ["Hf", 0.4885, 0.505, 0.7003], ["Ga", 0.7182, 0.4074, 0.9052], ["O", 0.0282, 0.7829, 0.7069], ["N", 0.8106, 0.7467, 0.5332], ["Hf", 0.199, 0.2065, 0.331], ["N", 0.1461, 0.9841, 0.8392], ["N", 0.5306, 0.3447, 0.6229], ["O", 0.5108, 0.2674, 0.1049], ["O", 0.665, 0.5329, 0.7392], ["Ga", 0.1083, 0.6932, 0.08], ["Hf", 0.2096, 0.8419, 0.7308], ["O", 0.3575, 0.237, 0.7771], ["O", 0.4787, 0.6574, 0.6108], ["O", 0.1738, 0.3503, 0.2243], ["Hf", 0.1398, 0.4023, 0.5742], ["O", 0.8799, 0.0016, 0.6896], ["O", 0.0714, 0.5583, 0.1637], ["Hf", 0.3227, 0.6096, 0.4995], ["Hf", 0.8569, 0.8161, 0.6839], ["O", 0.7866, 0.8571, 0.3326], ["O", 0.5105, 0.7359, 0.0013], ["O", 0.1921, 0.9896, 0.5952], ["O", 0.3636, 0.1893, 0.2483], ["N", 0.6782, 0.1061, 0.83]]}, "run_times": ["r²SCAN and HSE06 on the channel's crystal in our DFT code (8 atoms): 8 s on 16 vCPUs (Intel Xeon).", "melt, quench and vibrations of the glass with PET-MAD, 6 runs (110 atoms): 937 to 1,235 s each on 4 vCPUs (Intel Xeon).", "r²SCAN relaxation of the glass in our DFT code, 6 runs (110 atoms): 159 to 661 s each on 16 vCPUs (AMD EPYC, Intel Xeon).", "levels of the glass in our DFT code, once with HSE06 and twice with dielectric-dependent PBE0, 6 runs (110 atoms): 504 to 989 s each on 16 vCPUs (AMD EPYC, Intel Xeon).", "melt and quench of the insulator on the channel with PET-MAD, 10 runs (281 atoms): 1,004 to 1,650 s each on 16 vCPUs (AMD EPYC).", "r²SCAN relaxation of the stack in our DFT code, 10 runs (377 atoms): 273 to 536 s each on 16 vCPUs (AMD EPYC, Intel Xeon)."]}